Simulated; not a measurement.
{"formula": "Sc4NiIn3", "space_group": "P4/mmm", "property": "relaxed structure and formation energy", "method": {"name": "r²SCAN", "program": "dft", "known_error": "On alloys and other crystals with few anions or none in our tests, it missed measured formation enthalpies by 0.05 eV per atom and volumes by 1.5% on average. Its competing phases and elements may have used any of our builds. Put on one zero, their energies agreed within 0.13 meV per atom in nine of ten, but about one magnetic run in fifty ended in another state."}, "notes": ["A learned potential took the relaxation's first steps, and DFT finished it. No distortion of lower symmetry was looked for, except any that an order of spins or orbitals brings, so the crystal may be unstable against one.", "The hull is built from a list of measured and predicted phases of these elements, in the same method. Most of those were relaxed by a learned potential and then loosely by DFT, which in a few left the potential's cell as it was.", "In our tests the cohesive energies of 22 transition metals missed by 0.4 eV per atom on average, and a compound carries its elements' errors in proportion.", "The states at the Fermi level are averaged over about 0.1 eV.", "A label such as Sc1 counts that element's sites, in the structure's order.", "The formation energy is relative to hcp Sc (ferromagnetic in r²SCAN, unlike the real metal; the moments lower that metal by about 40 meV per Sc atom), ferromagnetic fcc Ni and tetragonal In.", "Our list of phases has no other structure of this formula, so none was compared.", "r²SCAN can give a metal moments that are too large, or that the real one lacks, and can choose the wrong order."], "caution": "Some of these results are doubtful; see the notes after them.", "structure": {"cell": {"a": 3.214, "c": 15.993}, "sites": [["Sc", "2g", 0, 0, 0.0945], ["Sc", "2g", 0, 0, 0.3645], ["Ni", "1c", 0.5, 0.5, 0], ["In", "1d", 0.5, 0.5, 0.5], ["In", "2h", 0.5, 0.5, 0.231]], "relaxed_in": "r²SCAN", "before_relaxation": {"source": "a calculated one from the Alexandria database", "space_group": "P4/mmm", "cell": {"a": 3.226, "c": 16.132}, "sites": [["Sc", "2g", 0, 0, 0.0954], ["Sc", "2g", 0, 0, 0.3647], ["Ni", "1c", 0.5, 0.5, 0], ["In", "1d", 0.5, 0.5, 0.5], ["In", "2h", 0.5, 0.5, 0.2315]]}}, "values": {"formation_energy_eV_per_atom": -0.531, "energy_above_hull_meV_per_atom": 37, "cohesive_energy_eV_per_atom": 4.03, "band_gap_eV": 0.0, "states_at_fermi_level_per_eV_per_atom": 0.53, "unenhanced_sommerfeld_coefficient_mJ_per_K2_per_mol_of_atoms": 1.25, "density_g_per_cm3": 5.86, "volume_Å3_per_atom": 20.65, "magnetic_order": "antiferromagnetic", "kind_of_order_is_decided_in_this_method": false, "net_moment_μB_per_formula_unit": 0.0, "dimensions_of_bonding": 3, "is_polar": false, "nearest_neighbours_Å": {"Sc–Ni": 2.73, "Sc–In": 3.12}, "neighbours": {"Sc1": "4 Ni at 2.73 Å, 5 Sc (1 at 3.02 and 4 at 3.21 Å) and 4 In at 3.15 Å", "Sc2": "8 In (4 at 3.12 and 4 at 3.14 Å) and 4 Sc at 3.21 Å [cuboctahedron]", "Ni": "8 Sc at 2.73 Å [cube]", "In1": "8 Sc at 3.14 Å and 4 In at 3.21 Å [cuboctahedron]", "In2": "8 Sc (4 at 3.12 and 4 at 3.15 Å) and 4 In at 3.21 Å"}, "shortest_distances_of_other_pairs_Å": {"Ni–Ni": 3.21, "Ni–In": 3.69}, "lowest_mixture_of_other_formulas": [{"formula": "Sc5Ni2In4", "space_group": "Pbam", "share_of_atoms": 0.688, "formation_energy_eV_per_atom": -0.594, "structure_is_from": "the Materials Project"}, {"formula": "Sc2In", "space_group": "P6_3/mmc", "share_of_atoms": 0.188, "formation_energy_eV_per_atom": -0.477, "structure_is_from": "the Materials Project"}, {"formula": "ScIn", "space_group": "P4/mmm", "share_of_atoms": 0.125, "formation_energy_eV_per_atom": -0.556, "structure_is_from": "the Materials Project"}], "energy_above_that_mixture_meV_per_atom": 37}, "notes_on_the_results": {"notes": ["The relaxed crystal is itself among the listed phases, one from Alexandria.", "The magnetic order is undecided, since the lowest states are too close to rank with confidence."]}, "run_times": {"relaxation_and_ground_state": ["The learned potential PET-OMat, first guess at the structure, which DFT may not use (8 atoms): 9 s on 4 vCPUs (AMD EPYC).", "r²SCAN single point, 7 runs: from 9 s (8 atoms, 256 k-points, light settings) to 47 s (16 atoms, 128 k-points, spin-polarised, light settings) on 4 vCPUs, summing to 3.1 min.", "r²SCAN single point, 6 runs (spin-polarised): from 11 s (16 atoms, 128 k-points, light settings) to 27 s (32 atoms, 64 k-points, light settings) on 16 vCPUs (AMD EPYC), summing to 95 s.", "r²SCAN relaxation (8 atoms, 256 k-points, spin-polarised, 6 steps): 17 s on 16 vCPUs (AMD EPYC).", "r²SCAN single point, 4 runs (16 atoms, 128 k-points, spin-polarised, light settings): 86 to 93 s each on 4 vCPUs (Intel Xeon), summing to 6.0 min.", "r²SCAN single point with band energies (16 atoms, 256 k-points, bands at 102 k-points, spin-polarised): 27 s on 16 vCPUs (AMD EPYC).", "Together these used 74 vCPU-minutes."]}}